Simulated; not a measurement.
{"material": "amorphous Tm₀.₉Ba₀.₁O₁.₄₅ on 4H-SiC", "family": "amorphous insulators on GaN and silicon carbide", "design": {"channel": "4H-SiC", "host": "Tm", "guest": "Ba", "share": 0.1, "nitrogen": 0}, "what": "one periodic stack of amorphous Tm₀.₉Ba₀.₁O₁.₄₅ and 4H-SiC(0001), with two interfaces", "formula": "Ba4Tm34C120H24O67Si120", "method": "Quenched from the melt with the learned potential PET-MAD, and partly relaxed in r²SCAN (our DFT code) with the channel's inner planes held. The barriers use this stack's line-up, HSE06 edges for the channel, and dielectric-dependent PBE0 edges for the vibrating glass. The channel is two mirrored halves, whose backs are capped with hydrogen and face each other across a gap.", "check_against_measurements": {"summary": "Barriers for holes were compared with 18 photoemission values from three groups, mostly of simple oxides on GaN. A change of insulator within one group's values was 0.63 eV off, against 1.03 eV for predicting no change, but among the metal oxides alone it was hardly better than predicting no change. Barriers for electrons failed the same check (1.6 eV off, no better than no change), and oxynitrides, the interface's own dipole and the other properties are unchecked.", "properties": {"barrier for holes": {"bar": "missed, with an error in a change of 0.63 eV, where 0.5 was allowed and predicting no change gives 1.03", "least_change_taken_as_resolved": "0.65 eV"}}, "failed": {"barrier for electrons": "an error in a change of 1.63 eV, against a bar of 0.50 and 1.60 for predicting no change"}}, "known_limit": "Against 12 measured cases on GaN and SiC, ten of this method's conduction edges were within about 0.8 eV, as often high as low. MgO's was about 3 eV too low, and that of an oxide of Al and Ti 1.5 eV too high. So a change in the barrier for electrons between insulators was no better than predicting none. Where our DFT code holds a lanthanide's 4f shell in the core, it uses pslibrary's PAW files with an added f projector. That projector was set by agreement with VASP, so a repeat in VASP isn't wholly independent.", "caveats": ["The learned potential treated Tm as Lu. DFT has Tm with its 4f shell in the core, so the edges leave out any 4f levels.", "By our own rule, a cell is partly crystallised if its cations' strongest Bragg peak is over half a perfect crystal's. Glassy ones have 0.15 to 0.4 of it, and some lie between.", "The hybrid's gaps of these glasses can miss those of real films by about 2 eV either way. Silica's is 9.9 eV against a measured 8.9 (Afanas'ev and Stesmans, 2000), and MgO's barriers on GaN are 2.3 eV for holes and 0.1 for electrons, against a measured 1.2 and 2.8 (Supardan and colleagues, 2019)."], "quench_ps": 14.1, "partly_crystallised": false, "strongest_bragg_peak_of_the_cations": 0.329, "barriers_ev": {"electrons": 0.584, "holes": 1.851}, "r2scan_gap_at_one_k_point_ev": 1.702, "largest_force_left_ev_angstrom": 0.117, "structure_from_learned_potential": {"lattice_angstrom": [[9.228, 5.328, 0.0], [-9.228, 5.328, 0.0], [0.0, 0.0, 46.569]], "sites_fractional": [["Si", 0.9995, 0.5008, 0.5882], ["Si", 0.1632, 0.8307, 0.5891], ["Si", 0.0009, 0.0008, 0.5798], ["Si", 0.1665, 0.3349, 0.59], ["Si", 0.3277, 0.6623, 0.5862], ["Si", 0.336, 0.1682, 0.5908], ["Si", 0.4989, 0.505, 0.5882], ["Si", 0.6663, 0.8317, 0.5864], ["Si", 0.4996, 0.9992, 0.5912], ["Si", 0.6671, 0.3392, 0.5914], ["Si", 0.8302, 0.6705, 0.5884], ["Si", 0.837, 0.1667, 0.5913], ["C", 0.1638, 0.6667, 0.5739], ["C", 0.3336, 0.0004, 0.5766], ["C", 0.1692, 0.1686, 0.5758], ["C", 0.3306, 0.4976, 0.5739], ["C", 0.4985, 0.8338, 0.5751], ["C", 0.5, 0.3349, 0.5761], ["C", 0.6658, 0.6671, 0.5736], ["C", 0.8336, 0.0014, 0.5742], ["C", 0.6677, 0.1686, 0.578], ["C", 0.8321, 0.5024, 0.5757], ["C", 0.9989, 0.8331, 0.5738], ["C", 0.9994, 0.3325, 0.5756], ["Si", 0.166, 0.6666, 0.5341], ["Si", 0.3343, 0.0003, 0.5354], ["Si", 0.1685, 0.1683, 0.5341], ["Si", 0.3325, 0.4993, 0.5341], ["Si", 0.4993, 0.8337, 0.5345], ["Si", 0.5005, 0.3333, 0.5352], ["Si", 0.6661, 0.666, 0.5339], ["Si", 0.8327, 0.0006, 0.5334], ["Si", 0.6668, 0.1676, 0.5359], ["Si", 0.8323, 0.4997, 0.535], ["Si", 0.9997, 0.8322, 0.5333], ["Si", 0.9997, 0.3334, 0.535], ["C", 0.1667, 0.5, 0.521], ["C", 0.3333, 0.8333, 0.521], ["C", 0.1667, 1.0, 0.521], ["C", 0.3333, 0.3333, 0.521], ["C", 0.5, 0.6667, 0.521], ["C", 0.5, 0.1667, 0.521], ["C", 0.6667, 0.5, 0.521], ["C", 0.8333, 0.8333, 0.521], ["C", 0.6667, 1.0, 0.521], ["C", 0.8333, 0.3333, 0.521], ["C", 0.0, 0.6667, 0.521], ["C", 0.0, 0.1667, 0.521], ["Si", 0.1667, 0.5, 0.4803], ["Si", 0.3333, 0.8333, 0.4803], ["Si", 0.1667, 1.0, 0.4803], ["Si", 0.3333, 0.3333, 0.4803], ["Si", 0.5, 0.6667, 0.4803], ["Si", 0.5, 0.1667, 0.4803], ["Si", 0.6667, 0.5, 0.4803], ["Si", 0.8333, 0.8333, 0.4803], ["Si", 0.6667, 1.0, 0.4803], ["Si", 0.8333, 0.3333, 0.4803], ["Si", 0.0, 0.6667, 0.4803], ["Si", 0.0, 0.1667, 0.4803], ["C", 0.1667, 0.6667, 0.4668], ["C", 0.3333, 0.0, 0.4668], ["C", 0.1667, 0.1667, 0.4668], ["C", 0.3333, 0.5, 0.4668], ["C", 0.5, 0.8333, 0.4668], ["C", 0.5, 0.3333, 0.4668], ["C", 0.6667, 0.6667, 0.4668], ["C", 0.8333, 0.0, 0.4668], ["C", 0.6667, 0.1667, 0.4668], ["C", 0.8333, 0.5, 0.4668], ["C", 0.0, 0.8333, 0.4668], ["C", 0.0, 0.3333, 0.4668], ["Si", 0.1667, 0.6667, 0.4263], ["Si", 0.3333, 0.0, 0.4263], ["Si", 0.1667, 0.1667, 0.4263], ["Si", 0.3333, 0.5, 0.4263], ["Si", 0.5, 0.8333, 0.4263], ["Si", 0.5, 0.3333, 0.4263], ["Si", 0.6667, 0.6667, 0.4263], ["Si", 0.8333, 0.0, 0.4263], ["Si", 0.6667, 0.1667, 0.4263], ["Si", 0.8333, 0.5, 0.4263], ["Si", 0.0, 0.8333, 0.4263], ["Si", 0.0, 0.3333, 0.4263], ["C", 1.0, 0.5, 0.4129], ["C", 0.1667, 0.8333, 0.4129], ["C", 0.0, 0.0, 0.4129], ["C", 0.1667, 0.3333, 0.4129], ["C", 0.3333, 0.6667, 0.4129], ["C", 0.3333, 0.1667, 0.4129], ["C", 0.5, 0.5, 0.4129], ["C", 0.6667, 0.8333, 0.4129], ["C", 0.5, 1.0, 0.4129], ["C", 0.6667, 0.3333, 0.4129], ["C", 0.8333, 0.6667, 0.4129], ["C", 0.8333, 0.1667, 0.4129], ["Si", 1.0, 0.5, 0.3722], ["Si", 0.1667, 0.8333, 0.3722], ["Si", 0.0, 0.0, 0.3722], ["Si", 0.1667, 0.3333, 0.3722], ["Si", 0.3333, 0.6667, 0.3722], ["Si", 0.3333, 0.1667, 0.3722], ["Si", 0.5, 0.5, 0.3722], ["Si", 0.6667, 0.8333, 0.3722], ["Si", 0.5, 1.0, 0.3722], ["Si", 0.6667, 0.3333, 0.3722], ["Si", 0.8333, 0.6667, 0.3722], ["Si", 0.8333, 0.1667, 0.3722], ["C", 0.1667, 0.6667, 0.3587], ["C", 0.3333, 0.0, 0.3587], ["C", 0.1667, 0.1667, 0.3587], ["C", 0.3333, 0.5, 0.3587], ["C", 0.5, 0.8333, 0.3587], ["C", 0.5, 0.3333, 0.3587], ["C", 0.6667, 0.6667, 0.3587], ["C", 0.8333, 0.0, 0.3587], ["C", 0.6667, 0.1667, 0.3587], ["C", 0.8333, 0.5, 0.3587], ["C", 0.0, 0.8333, 0.3587], ["C", 0.0, 0.3333, 0.3587], ["H", 0.1667, 0.6667, 0.3357], ["H", 0.3333, 0.0, 0.3357], ["H", 0.1667, 0.1667, 0.3357], ["H", 0.3333, 0.5, 0.3357], ["H", 0.5, 0.8333, 0.3357], ["H", 0.5, 0.3333, 0.3357], ["H", 0.6667, 0.6667, 0.3357], ["H", 0.8333, 0.0, 0.3357], ["H", 0.6667, 0.1667, 0.3357], ["H", 0.8333, 0.5, 0.3357], ["H", 0.0, 0.8333, 0.3357], ["H", 0.0, 0.3333, 0.3357], ["Si", 0.0038, 0.5045, 0.9987], ["Si", 0.1703, 0.8359, 0.9993], ["Si", 0.0005, 0.001, 0.9978], ["Si", 0.1651, 0.3327, 0.9988], ["Si", 0.348, 0.6695, 0.9997], ["Si", 0.3303, 0.162, 0.9999], ["Si", 0.4946, 0.4874, 0.0004], ["Si", 0.6677, 0.8382, 0.0033], ["Si", 0.5009, 0.0014, 0.9997], ["Si", 0.6677, 0.3338, 0.0007], ["Si", 0.8345, 0.6712, 0.9982], ["Si", 0.8313, 0.1677, 1.0], ["C", 0.174, 0.6678, 0.0122], ["C", 0.3345, 0.9997, 0.014], ["C", 0.1656, 0.1667, 0.013], ["C", 0.3332, 0.4965, 0.0137], ["C", 0.5024, 0.8372, 0.0151], ["C", 0.4992, 0.3281, 0.0145], ["C", 0.6633, 0.6635, 0.0126], ["C", 0.8363, 0.0033, 0.0138], ["C", 0.6671, 0.1678, 0.0142], ["C", 0.8359, 0.5042, 0.0128], ["C", 0.0003, 0.8346, 0.0129], ["C", 0.9996, 0.3351, 0.0129], ["Si", 0.1681, 0.6668, 0.0533], ["Si", 0.3335, 1.0, 0.0539], ["Si", 0.1661, 0.1665, 0.0535], ["Si", 0.3328, 0.4989, 0.0539], ["Si", 0.5002, 0.8341, 0.0547], ["Si", 0.4996, 0.3322, 0.0543], ["Si", 0.6661, 0.6665, 0.0538], ["Si", 0.834, 0.0006, 0.0541], ["Si", 0.6666, 0.1668, 0.0541], ["Si", 0.8342, 0.5013, 0.0535], ["Si", 0.0, 0.8337, 0.0533], ["Si", 0.0, 0.3339, 0.0535], ["C", 0.1667, 0.5, 0.0675], ["C", 0.3333, 0.8333, 0.0675], ["C", 0.1667, 1.0, 0.0675], ["C", 0.3333, 0.3333, 0.0675], ["C", 0.5, 0.6667, 0.0675], ["C", 0.5, 0.1667, 0.0675], ["C", 0.6667, 0.5, 0.0675], ["C", 0.8333, 0.8333, 0.0675], ["C", 0.6667, 1.0, 0.0675], ["C", 0.8333, 0.3333, 0.0675], ["C", 0.0, 0.6667, 0.0675], ["C", 0.0, 0.1667, 0.0675], ["Si", 0.1667, 0.5, 0.1081], ["Si", 0.3333, 0.8333, 0.1081], ["Si", 0.1667, 1.0, 0.1081], ["Si", 0.3333, 0.3333, 0.1081], ["Si", 0.5, 0.6667, 0.1081], ["Si", 0.5, 0.1667, 0.1081], ["Si", 0.6667, 0.5, 0.1081], ["Si", 0.8333, 0.8333, 0.1081], ["Si", 0.6667, 1.0, 0.1081], ["Si", 0.8333, 0.3333, 0.1081], ["Si", 0.0, 0.6667, 0.1081], ["Si", 0.0, 0.1667, 0.1081], ["C", 0.1667, 0.6667, 0.1217], ["C", 0.3333, 0.0, 0.1217], ["C", 0.1667, 0.1667, 0.1217], ["C", 0.3333, 0.5, 0.1217], ["C", 0.5, 0.8333, 0.1217], ["C", 0.5, 0.3333, 0.1217], ["C", 0.6667, 0.6667, 0.1217], ["C", 0.8333, 0.0, 0.1217], ["C", 0.6667, 0.1667, 0.1217], ["C", 0.8333, 0.5, 0.1217], ["C", 0.0, 0.8333, 0.1217], ["C", 0.0, 0.3333, 0.1217], ["Si", 0.1667, 0.6667, 0.1622], ["Si", 0.3333, 0.0, 0.1622], ["Si", 0.1667, 0.1667, 0.1622], ["Si", 0.3333, 0.5, 0.1622], ["Si", 0.5, 0.8333, 0.1622], ["Si", 0.5, 0.3333, 0.1622], ["Si", 0.6667, 0.6667, 0.1622], ["Si", 0.8333, 0.0, 0.1622], ["Si", 0.6667, 0.1667, 0.1622], ["Si", 0.8333, 0.5, 0.1622], ["Si", 0.0, 0.8333, 0.1622], ["Si", 0.0, 0.3333, 0.1622], ["C", 1.0, 0.5, 0.1756], ["C", 0.1667, 0.8333, 0.1756], ["C", 0.0, 0.0, 0.1756], ["C", 0.1667, 0.3333, 0.1756], ["C", 0.3333, 0.6667, 0.1756], ["C", 0.3333, 0.1667, 0.1756], ["C", 0.5, 0.5, 0.1756], ["C", 0.6667, 0.8333, 0.1756], ["C", 0.5, 1.0, 0.1756], ["C", 0.6667, 0.3333, 0.1756], ["C", 0.8333, 0.6667, 0.1756], ["C", 0.8333, 0.1667, 0.1756], ["Si", 1.0, 0.5, 0.2163], ["Si", 0.1667, 0.8333, 0.2163], ["Si", 0.0, 0.0, 0.2163], ["Si", 0.1667, 0.3333, 0.2163], ["Si", 0.3333, 0.6667, 0.2163], ["Si", 0.3333, 0.1667, 0.2163], ["Si", 0.5, 0.5, 0.2163], ["Si", 0.6667, 0.8333, 0.2163], ["Si", 0.5, 1.0, 0.2163], ["Si", 0.6667, 0.3333, 0.2163], ["Si", 0.8333, 0.6667, 0.2163], ["Si", 0.8333, 0.1667, 0.2163], ["C", 0.1667, 0.6667, 0.2298], ["C", 0.3333, 0.0, 0.2298], ["C", 0.1667, 0.1667, 0.2298], ["C", 0.3333, 0.5, 0.2298], ["C", 0.5, 0.8333, 0.2298], ["C", 0.5, 0.3333, 0.2298], ["C", 0.6667, 0.6667, 0.2298], ["C", 0.8333, 0.0, 0.2298], ["C", 0.6667, 0.1667, 0.2298], ["C", 0.8333, 0.5, 0.2298], ["C", 0.0, 0.8333, 0.2298], ["C", 0.0, 0.3333, 0.2298], ["H", 0.1667, 0.6667, 0.2528], ["H", 0.3333, 0.0, 0.2528], ["H", 0.1667, 0.1667, 0.2528], ["H", 0.3333, 0.5, 0.2528], ["H", 0.5, 0.8333, 0.2528], ["H", 0.5, 0.3333, 0.2528], ["H", 0.6667, 0.6667, 0.2528], ["H", 0.8333, 0.0, 0.2528], ["H", 0.6667, 0.1667, 0.2528], ["H", 0.8333, 0.5, 0.2528], ["H", 0.0, 0.8333, 0.2528], ["H", 0.0, 0.3333, 0.2528], ["O", 0.6765, 0.1201, 0.849], ["O", 0.3728, 0.9655, 0.861], ["Tm", 0.9917, 0.6005, 0.8048], ["Tm", 0.4498, 0.6744, 0.7076], ["O", 0.4263, 0.7715, 0.7994], ["Tm", 0.5154, 0.4023, 0.7149], ["O", 0.498, 0.471, 0.9654], ["O", 0.0635, 0.8, 0.8866], ["O", 0.5747, 0.2973, 0.7452], ["O", 0.1615, 0.3402, 0.9639], ["O", 0.4566, 0.2685, 0.8344], ["Tm", 0.7921, 0.3499, 0.7504], ["O", 0.0953, 0.783, 0.7774], ["O", 0.8452, 0.149, 0.6255], ["Tm", 0.4774, 0.3686, 0.652], ["O", 0.0028, 0.5121, 0.9634], ["O", 0.674, 0.8357, 0.6209], ["O", 0.6909, 0.1324, 0.7214], ["O", 0.908, 0.5621, 0.7324], ["O", 0.3883, 0.4594, 0.6862], ["Tm", 0.7858, 0.01, 0.7414], ["Tm", 0.8306, 0.3604, 0.9349], ["O", 0.4645, 0.5095, 0.8], ["Tm", 0.146, 0.9732, 0.7535], ["Tm", 0.2832, 0.2444, 0.8097], ["O", 0.0269, 0.0592, 0.8909], ["O", 0.1149, 0.6037, 0.8422], ["O", 0.9207, 0.2355, 0.754], ["Tm", 0.2309, 0.7465, 0.8754], ["O", 0.3625, 0.0165, 0.768], ["Tm", 0.6234, 0.6901, 0.9492], ["O", 0.6665, 0.3322, 0.9659], ["O", 0.1689, 0.3343, 0.6245], ["O", 0.8686, 0.2074, 0.9126], ["O", 0.6697, 0.3583, 0.6271], ["Tm", 0.8811, 0.8897, 0.819], ["Tm", 0.5649, 0.7073, 0.7745], ["O", 0.0013, 0.5015, 0.6231], ["O", 0.1362, 0.5109, 0.7887], ["O", 0.2006, 0.209, 0.7657], ["Tm", 0.5609, 0.2058, 0.8684], ["O", 0.3721, 0.2198, 0.8942], ["Tm", 0.3681, 0.4025, 0.8789], ["Ba", 0.9463, 0.2346, 0.861], ["O", 0.1374, 0.8189, 0.6227], ["O", 0.8588, 0.6856, 0.826], ["Tm", 0.6429, 0.4628, 0.8199], ["Tm", 0.6049, 0.7428, 0.88], ["Tm", 0.3022, 0.7914, 0.7644], ["Tm", 0.4833, 0.2828, 0.9372], ["Tm", 0.5289, 0.9211, 0.8353], ["O", 0.3052, 0.6998, 0.6767], ["Tm", 0.1386, 0.3733, 0.7567], ["Tm", 0.6579, 0.0399, 0.9328], ["Tm", 0.031, 0.7132, 0.9335], ["O", 0.1054, 0.0452, 0.8281], ["Tm", 0.4779, 0.086, 0.7283], ["O", 0.2349, 0.363, 0.8404], ["Tm", 0.287, 0.5674, 0.8231], ["O", 0.7149, 0.8805, 0.8444], ["O", 0.6308, 0.8354, 0.6817], ["O", 0.4131, 0.7146, 0.8605], ["O", 0.1692, 0.8388, 0.9653], ["O", 0.3388, 0.1769, 0.6258], ["O", 0.9306, 0.9202, 0.7283], ["O", 0.468, 0.5712, 0.9131], ["O", 0.4972, 0.9861, 0.627], ["O", 0.9885, 0.4641, 0.6782], ["O", 0.753, 0.4081, 0.8535], ["Ba", 0.8804, 0.9218, 0.6536], ["O", 0.8231, 0.6816, 0.9633], ["O", 0.8373, 0.5363, 0.9139], ["O", 0.771, 0.8888, 0.781], ["O", 0.9821, 0.7413, 0.6818], ["O", 0.6755, 0.8602, 0.9189], ["O", 0.1795, 0.6504, 0.9156], ["O", 0.824, 0.1667, 0.9651], ["O", 0.5093, 0.9961, 0.9656], ["O", 0.7875, 0.4345, 0.7911], ["Tm", 0.4959, 0.8003, 0.6454], ["O", 0.6863, 0.5024, 0.6834], ["Tm", 0.8258, 0.6922, 0.716], ["Tm", 0.2595, 0.5249, 0.934], ["O", 0.3159, 0.6505, 0.6209], ["O", 0.4999, 0.5213, 0.6226], ["O", 0.5214, 0.8375, 0.7435], ["O", 0.1836, 0.3565, 0.9035], ["Tm", 0.1776, 0.0259, 0.8717], ["Ba", 0.2688, 0.9573, 0.6636], ["Ba", 0.7286, 0.206, 0.6663], ["O", 0.4526, 0.2016, 0.6902], ["O", 0.6, 0.6185, 0.7344], ["O", 0.3993, 0.6748, 0.9663], ["O", 0.617, 0.5624, 0.8654], ["Tm", 0.8755, 0.565, 0.6523], ["O", 0.328, 0.1576, 0.9654], ["Tm", 0.8399, 0.6067, 0.8722], ["O", 0.6101, 0.2018, 0.9145], ["Tm", 0.1655, 0.4934, 0.651], ["Tm", 0.1048, 0.6452, 0.707], ["Tm", 0.0295, 0.1612, 0.9297], ["O", 0.2417, 0.8792, 0.7215], ["O", 0.2388, 0.5823, 0.7335], ["O", 0.9907, 0.0076, 0.9636], ["O", 0.8339, 0.6902, 0.6228]]}, "structure_after_r2scan": {"lattice_angstrom": [[9.228, 5.328, 0.0], [-9.228, 5.328, 0.0], [0.0, 0.0, 46.569]], "sites_fractional": [["Si", 0.9999, 0.4999, 0.588], ["Si", 0.1626, 0.8297, 0.5889], ["Si", 0.0009, 0.0005, 0.5793], ["Si", 0.1663, 0.3337, 0.5895], ["Si", 0.3276, 0.6619, 0.5861], ["Si", 0.3355, 0.1672, 0.5905], ["Si", 0.4984, 0.5045, 0.5882], ["Si", 0.6655, 0.8303, 0.5865], ["Si", 0.4989, 0.9995, 0.5909], ["Si", 0.6669, 0.3387, 0.591], ["Si", 0.8297, 0.6699, 0.5882], ["Si", 0.8371, 0.1662, 0.5911], ["C", 0.1639, 0.6663, 0.5738], ["C", 0.3329, 0.9996, 0.5765], ["C", 0.1691, 0.1679, 0.5755], ["C", 0.3306, 0.4974, 0.5739], ["C", 0.4984, 0.8337, 0.5752], ["C", 0.4997, 0.3345, 0.5761], ["C", 0.6652, 0.6663, 0.5735], ["C", 0.8329, 0.0004, 0.5743], ["C", 0.6676, 0.1683, 0.578], ["C", 0.8326, 0.5022, 0.5758], ["C", 0.9987, 0.8329, 0.5738], ["C", 0.9992, 0.3318, 0.5754], ["Si", 0.1663, 0.6665, 0.5341], ["Si", 0.3341, 0.0001, 0.5354], ["Si", 0.1682, 0.1678, 0.5338], ["Si", 0.3324, 0.4993, 0.5342], ["Si", 0.4991, 0.8333, 0.5346], ["Si", 0.5005, 0.3332, 0.5353], ["Si", 0.6658, 0.6657, 0.5339], ["Si", 0.8327, 0.0002, 0.5334], ["Si", 0.6669, 0.1677, 0.5359], ["Si", 0.8323, 0.4996, 0.535], ["Si", 0.9996, 0.8323, 0.5332], ["Si", 0.9997, 0.3333, 0.535], ["C", 0.1667, 0.5, 0.521], ["C", 0.3333, 0.8333, 0.521], ["C", 0.1667, 1.0, 0.521], ["C", 0.3333, 0.3333, 0.521], ["C", 0.5, 0.6667, 0.521], ["C", 0.5, 0.1667, 0.521], ["C", 0.6667, 0.5, 0.521], ["C", 0.8333, 0.8333, 0.521], ["C", 0.6667, 1.0, 0.521], ["C", 0.8333, 0.3333, 0.521], ["C", 0.0, 0.6667, 0.521], ["C", 0.0, 0.1667, 0.521], ["Si", 0.1667, 0.5, 0.4803], ["Si", 0.3333, 0.8333, 0.4803], ["Si", 0.1667, 1.0, 0.4803], ["Si", 0.3333, 0.3333, 0.4803], ["Si", 0.5, 0.6667, 0.4803], ["Si", 0.5, 0.1667, 0.4803], ["Si", 0.6667, 0.5, 0.4803], ["Si", 0.8333, 0.8333, 0.4803], ["Si", 0.6667, 1.0, 0.4803], ["Si", 0.8333, 0.3333, 0.4803], ["Si", 0.0, 0.6667, 0.4803], ["Si", 0.0, 0.1667, 0.4803], ["C", 0.1667, 0.6667, 0.4668], ["C", 0.3333, 0.0, 0.4668], ["C", 0.1667, 0.1667, 0.4668], ["C", 0.3333, 0.5, 0.4668], ["C", 0.5, 0.8333, 0.4668], ["C", 0.5, 0.3333, 0.4668], ["C", 0.6667, 0.6667, 0.4668], ["C", 0.8333, 0.0, 0.4668], ["C", 0.6667, 0.1667, 0.4668], ["C", 0.8333, 0.5, 0.4668], ["C", 0.0, 0.8333, 0.4668], ["C", 0.0, 0.3333, 0.4668], ["Si", 0.1667, 0.6667, 0.4263], ["Si", 0.3333, 0.0, 0.4263], ["Si", 0.1667, 0.1667, 0.4263], ["Si", 0.3333, 0.5, 0.4263], ["Si", 0.5, 0.8333, 0.4263], ["Si", 0.5, 0.3333, 0.4263], ["Si", 0.6667, 0.6667, 0.4263], ["Si", 0.8333, 0.0, 0.4263], ["Si", 0.6667, 0.1667, 0.4263], ["Si", 0.8333, 0.5, 0.4263], ["Si", 0.0, 0.8333, 0.4263], ["Si", 0.0, 0.3333, 0.4263], ["C", 1.0, 0.5, 0.4129], ["C", 0.1667, 0.8333, 0.4129], ["C", 0.0, 0.0, 0.4129], ["C", 0.1667, 0.3333, 0.4129], ["C", 0.3333, 0.6667, 0.4129], ["C", 0.3333, 0.1667, 0.4129], ["C", 0.5, 0.5, 0.4129], ["C", 0.6667, 0.8333, 0.4129], ["C", 0.5, 1.0, 0.4129], ["C", 0.6667, 0.3333, 0.4129], ["C", 0.8333, 0.6667, 0.4129], ["C", 0.8333, 0.1667, 0.4129], ["Si", 1.0, 0.5, 0.3722], ["Si", 0.1667, 0.8333, 0.3722], ["Si", 0.0, 0.0, 0.3722], ["Si", 0.1667, 0.3333, 0.3722], ["Si", 0.3333, 0.6667, 0.3722], ["Si", 0.3333, 0.1667, 0.3722], ["Si", 0.5, 0.5, 0.3722], ["Si", 0.6667, 0.8333, 0.3722], ["Si", 0.5, 1.0, 0.3722], ["Si", 0.6667, 0.3333, 0.3722], ["Si", 0.8333, 0.6667, 0.3722], ["Si", 0.8333, 0.1667, 0.3722], ["C", 0.1667, 0.6667, 0.3587], ["C", 0.3333, 0.0, 0.3587], ["C", 0.1667, 0.1667, 0.3587], ["C", 0.3333, 0.5, 0.3587], ["C", 0.5, 0.8333, 0.3587], ["C", 0.5, 0.3333, 0.3587], ["C", 0.6667, 0.6667, 0.3587], ["C", 0.8333, 0.0, 0.3587], ["C", 0.6667, 0.1667, 0.3587], ["C", 0.8333, 0.5, 0.3587], ["C", 0.0, 0.8333, 0.3587], ["C", 0.0, 0.3333, 0.3587], ["H", 0.1667, 0.6667, 0.3357], ["H", 0.3333, 0.0, 0.3357], ["H", 0.1667, 0.1667, 0.3357], ["H", 0.3333, 0.5, 0.3357], ["H", 0.5, 0.8333, 0.3357], ["H", 0.5, 0.3333, 0.3357], ["H", 0.6667, 0.6667, 0.3357], ["H", 0.8333, 0.0, 0.3357], ["H", 0.6667, 0.1667, 0.3357], ["H", 0.8333, 0.5, 0.3357], ["H", 0.0, 0.8333, 0.3357], ["H", 0.0, 0.3333, 0.3357], ["Si", 0.0038, 0.5038, 0.9989], ["Si", 0.1714, 0.8353, 0.9992], ["Si", 0.0011, 0.999, 0.9979], ["Si", 0.1638, 0.3313, 0.999], ["Si", 0.3491, 0.6679, 0.9995], ["Si", 0.3297, 0.1609, 0.9998], ["Si", 0.4918, 0.4844, 0.0006], ["Si", 0.6677, 0.8367, 0.0094], ["Si", 0.5015, 0.0017, 0.9998], ["Si", 0.6677, 0.3332, 0.0008], ["Si", 0.8371, 0.6701, 0.9983], ["Si", 0.8306, 0.168, 1.0], ["C", 0.1752, 0.6674, 0.0118], ["C", 0.3349, 0.9991, 0.0138], ["C", 0.1649, 0.1657, 0.0129], ["C", 0.3324, 0.4954, 0.0136], ["C", 0.5016, 0.8361, 0.0153], ["C", 0.4992, 0.3274, 0.0145], ["C", 0.6636, 0.6639, 0.0118], ["C", 0.8361, 0.0022, 0.0136], ["C", 0.6668, 0.1671, 0.0142], ["C", 0.8356, 0.5033, 0.0129], ["C", 0.0012, 0.8336, 0.0129], ["C", 0.9991, 0.334, 0.0128], ["Si", 0.1683, 0.6663, 0.053], ["Si", 0.3337, 0.0003, 0.0538], ["Si", 0.1664, 0.1661, 0.0534], ["Si", 0.3319, 0.4981, 0.0539], ["Si", 0.4991, 0.8341, 0.0555], ["Si", 0.4989, 0.3313, 0.0543], ["Si", 0.666, 0.6655, 0.0547], ["Si", 0.8346, 0.0014, 0.0549], ["Si", 0.6664, 0.1672, 0.0541], ["Si", 0.8347, 0.5011, 0.0535], ["Si", 0.0009, 0.8335, 0.0533], ["Si", 0.9997, 0.3339, 0.0534], ["C", 0.1667, 0.5, 0.0675], ["C", 0.3333, 0.8333, 0.0675], ["C", 0.1667, 1.0, 0.0675], ["C", 0.3333, 0.3333, 0.0675], ["C", 0.5, 0.6667, 0.0675], ["C", 0.5, 0.1667, 0.0675], ["C", 0.6667, 0.5, 0.0675], ["C", 0.8333, 0.8333, 0.0675], ["C", 0.6667, 1.0, 0.0675], ["C", 0.8333, 0.3333, 0.0675], ["C", 0.0, 0.6667, 0.0675], ["C", 0.0, 0.1667, 0.0675], ["Si", 0.1667, 0.5, 0.1081], ["Si", 0.3333, 0.8333, 0.1081], ["Si", 0.1667, 1.0, 0.1081], ["Si", 0.3333, 0.3333, 0.1081], ["Si", 0.5, 0.6667, 0.1081], ["Si", 0.5, 0.1667, 0.1081], ["Si", 0.6667, 0.5, 0.1081], ["Si", 0.8333, 0.8333, 0.1081], ["Si", 0.6667, 1.0, 0.1081], ["Si", 0.8333, 0.3333, 0.1081], ["Si", 0.0, 0.6667, 0.1081], ["Si", 0.0, 0.1667, 0.1081], ["C", 0.1667, 0.6667, 0.1217], ["C", 0.3333, 0.0, 0.1217], ["C", 0.1667, 0.1667, 0.1217], ["C", 0.3333, 0.5, 0.1217], ["C", 0.5, 0.8333, 0.1217], ["C", 0.5, 0.3333, 0.1217], ["C", 0.6667, 0.6667, 0.1217], ["C", 0.8333, 0.0, 0.1217], ["C", 0.6667, 0.1667, 0.1217], ["C", 0.8333, 0.5, 0.1217], ["C", 0.0, 0.8333, 0.1217], ["C", 0.0, 0.3333, 0.1217], ["Si", 0.1667, 0.6667, 0.1622], ["Si", 0.3333, 0.0, 0.1622], ["Si", 0.1667, 0.1667, 0.1622], ["Si", 0.3333, 0.5, 0.1622], ["Si", 0.5, 0.8333, 0.1622], ["Si", 0.5, 0.3333, 0.1622], ["Si", 0.6667, 0.6667, 0.1622], ["Si", 0.8333, 0.0, 0.1622], ["Si", 0.6667, 0.1667, 0.1622], ["Si", 0.8333, 0.5, 0.1622], ["Si", 0.0, 0.8333, 0.1622], ["Si", 0.0, 0.3333, 0.1622], ["C", 1.0, 0.5, 0.1756], ["C", 0.1667, 0.8333, 0.1756], ["C", 0.0, 0.0, 0.1756], ["C", 0.1667, 0.3333, 0.1756], ["C", 0.3333, 0.6667, 0.1756], ["C", 0.3333, 0.1667, 0.1756], ["C", 0.5, 0.5, 0.1756], ["C", 0.6667, 0.8333, 0.1756], ["C", 0.5, 1.0, 0.1756], ["C", 0.6667, 0.3333, 0.1756], ["C", 0.8333, 0.6667, 0.1756], ["C", 0.8333, 0.1667, 0.1756], ["Si", 1.0, 0.5, 0.2163], ["Si", 0.1667, 0.8333, 0.2163], ["Si", 0.0, 0.0, 0.2163], ["Si", 0.1667, 0.3333, 0.2163], ["Si", 0.3333, 0.6667, 0.2163], ["Si", 0.3333, 0.1667, 0.2163], ["Si", 0.5, 0.5, 0.2163], ["Si", 0.6667, 0.8333, 0.2163], ["Si", 0.5, 1.0, 0.2163], ["Si", 0.6667, 0.3333, 0.2163], ["Si", 0.8333, 0.6667, 0.2163], ["Si", 0.8333, 0.1667, 0.2163], ["C", 0.1667, 0.6667, 0.2298], ["C", 0.3333, 0.0, 0.2298], ["C", 0.1667, 0.1667, 0.2298], ["C", 0.3333, 0.5, 0.2298], ["C", 0.5, 0.8333, 0.2298], ["C", 0.5, 0.3333, 0.2298], ["C", 0.6667, 0.6667, 0.2298], ["C", 0.8333, 0.0, 0.2298], ["C", 0.6667, 0.1667, 0.2298], ["C", 0.8333, 0.5, 0.2298], ["C", 0.0, 0.8333, 0.2298], ["C", 0.0, 0.3333, 0.2298], ["H", 0.1667, 0.6667, 0.2528], ["H", 0.3333, 0.0, 0.2528], ["H", 0.1667, 0.1667, 0.2528], ["H", 0.3333, 0.5, 0.2528], ["H", 0.5, 0.8333, 0.2528], ["H", 0.5, 0.3333, 0.2528], ["H", 0.6667, 0.6667, 0.2528], ["H", 0.8333, 0.0, 0.2528], ["H", 0.6667, 0.1667, 0.2528], ["H", 0.8333, 0.5, 0.2528], ["H", 0.0, 0.8333, 0.2528], ["H", 0.0, 0.3333, 0.2528], ["O", 0.677, 0.1039, 0.8522], ["O", 0.3741, 0.9566, 0.8609], ["Tm", 0.9917, 0.5893, 0.8035], ["Tm", 0.4513, 0.671, 0.7072], ["O", 0.4253, 0.7603, 0.7991], ["Tm", 0.5099, 0.392, 0.7153], ["O", 0.4935, 0.4657, 0.9656], ["O", 0.0657, 0.7919, 0.8864], ["O", 0.5773, 0.2887, 0.7444], ["O", 0.161, 0.3388, 0.9638], ["O", 0.4532, 0.2656, 0.8365], ["Tm", 0.7954, 0.3424, 0.7492], ["O", 0.0968, 0.7774, 0.777], ["O", 0.8461, 0.1469, 0.6254], ["Tm", 0.4784, 0.3664, 0.6515], ["O", 0.0014, 0.5121, 0.9636], ["O", 0.6723, 0.8346, 0.621], ["O", 0.6959, 0.129, 0.72], ["O", 0.9112, 0.559, 0.7326], ["O", 0.3831, 0.4512, 0.6863], ["Tm", 0.7871, 0.001, 0.7392], ["Tm", 0.8323, 0.3554, 0.9354], ["O", 0.4597, 0.4974, 0.7991], ["Tm", 0.1484, 0.9658, 0.7523], ["Tm", 0.2849, 0.2359, 0.8089], ["O", 0.0264, 0.0497, 0.8909], ["O", 0.1127, 0.5934, 0.8418], ["O", 0.9261, 0.2279, 0.7526], ["Tm", 0.2312, 0.7358, 0.8754], ["O", 0.3645, 0.0094, 0.7677], ["Tm", 0.623, 0.6785, 0.9484], ["O", 0.6666, 0.3317, 0.9658], ["O", 0.1699, 0.3305, 0.6241], ["O", 0.8737, 0.2032, 0.9125], ["O", 0.67, 0.3582, 0.6268], ["Tm", 0.884, 0.8795, 0.8177], ["Tm", 0.5659, 0.7011, 0.7743], ["O", 0.0023, 0.4984, 0.6229], ["O", 0.1367, 0.5025, 0.7877], ["O", 0.2064, 0.2038, 0.7641], ["Tm", 0.5617, 0.1963, 0.8693], ["O", 0.3719, 0.2084, 0.8945], ["Tm", 0.3756, 0.3923, 0.8771], ["Ba", 0.9493, 0.222, 0.8611], ["O", 0.1341, 0.8153, 0.6226], ["O", 0.8575, 0.6724, 0.8245], ["Tm", 0.6434, 0.4534, 0.8194], ["Tm", 0.611, 0.7363, 0.8794], ["Tm", 0.3031, 0.7838, 0.7644], ["Tm", 0.4834, 0.2821, 0.9375], ["Tm", 0.5297, 0.9122, 0.8354], ["O", 0.3058, 0.6971, 0.6765], ["Tm", 0.144, 0.3685, 0.7551], ["Tm", 0.6583, 0.0364, 0.9324], ["Tm", 0.0316, 0.7066, 0.9341], ["O", 0.1068, 0.0376, 0.8278], ["Tm", 0.4802, 0.0766, 0.7276], ["O", 0.2324, 0.3509, 0.8398], ["Tm", 0.2852, 0.556, 0.8227], ["O", 0.7141, 0.867, 0.8423], ["O", 0.6325, 0.839, 0.682], ["O", 0.4146, 0.7033, 0.8602], ["O", 0.1704, 0.8384, 0.9651], ["O", 0.3381, 0.1746, 0.6256], ["O", 0.9338, 0.9164, 0.726], ["O", 0.4808, 0.559, 0.9127], ["O", 0.4959, 0.9886, 0.6267], ["O", 0.9892, 0.4599, 0.6781], ["O", 0.7521, 0.394, 0.8523], ["Ba", 0.8787, 0.9192, 0.6529], ["O", 0.8247, 0.6785, 0.9632], ["O", 0.8373, 0.5303, 0.9136], ["O", 0.7762, 0.8807, 0.7793], ["O", 0.981, 0.7343, 0.6814], ["O", 0.6706, 0.852, 0.9193], ["O", 0.1806, 0.6405, 0.9159], ["O", 0.8223, 0.1644, 0.9651], ["O", 0.5112, 0.9905, 0.9657], ["O", 0.7866, 0.4212, 0.7904], ["Tm", 0.4949, 0.8042, 0.6452], ["O", 0.6841, 0.4973, 0.6831], ["Tm", 0.8245, 0.6836, 0.7153], ["Tm", 0.2679, 0.5192, 0.9339], ["O", 0.3165, 0.6508, 0.6208], ["O", 0.4993, 0.5198, 0.6226], ["O", 0.5243, 0.8348, 0.7433], ["O", 0.1947, 0.351, 0.9035], ["Tm", 0.1799, 0.0183, 0.8717], ["Ba", 0.262, 0.9561, 0.6629], ["Ba", 0.7259, 0.2028, 0.665], ["O", 0.4516, 0.1948, 0.69], ["O", 0.5984, 0.6124, 0.7338], ["O", 0.412, 0.6763, 0.9663], ["O", 0.6239, 0.5562, 0.8641], ["Tm", 0.8744, 0.5603, 0.6513], ["O", 0.3257, 0.1569, 0.9652], ["Tm", 0.8459, 0.5936, 0.8712], ["O", 0.6115, 0.199, 0.915], ["Tm", 0.1665, 0.4894, 0.6504], ["Tm", 0.1072, 0.6437, 0.7062], ["Tm", 0.0349, 0.158, 0.9297], ["O", 0.2416, 0.8767, 0.7208], ["O", 0.2436, 0.5842, 0.7333], ["O", 0.9856, 0.0028, 0.9638], ["O", 0.833, 0.6889, 0.6227]]}, "definitions": "The barrier for holes is the channel's valence edge less the insulator's, and that for electrons is the insulator's conduction edge less the channel's. By our own rule, the glass's valence edge passes over one filled level for every 20 anions, which in oxides usually puts it 0.2 to 0.7 eV under the highest, and with nitrogen can put it further. Its conduction edge passes over up to as many empty levels that are spread over fewer than ten atoms.", "run_times": ["r²SCAN and HSE06 on the channel's crystal in our DFT code (8 atoms): 8 s on 16 vCPUs (Intel Xeon).", "melt, quench and vibrations of the glass with PET-MAD, 6 runs (98 atoms): 1,372 to 1,481 s each on 4 vCPUs (AMD EPYC).", "r²SCAN relaxation of the glass in our DFT code, 6 runs (98 atoms): 196 to 450 s each on 16 vCPUs (AMD EPYC).", "levels of the glass in our DFT code, once with HSE06 and twice with dielectric-dependent PBE0, 6 runs (98 atoms): 214 to 361 s each on 16 vCPUs (AMD EPYC).", "melt and quench of the insulator on the channel with PET-MAD, 10 runs (273 atoms): 644 to 1,509 s each on 16 vCPUs (AMD EPYC, Intel Xeon).", "r²SCAN relaxation of the stack in our DFT code, 10 runs (369 atoms): 241 to 536 s each on 16 vCPUs (AMD EPYC)."]}